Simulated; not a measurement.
{"formula": "LiZrPdGa", "space_group": "F-43m", "property": "refractive index and optical absorption", "method": {"name": "r²SCAN by independent particles, moved to HSE06's gap, without excitons, local fields, phonons or spin–orbit coupling", "program": "dft", "known_error": "In our tests on 54 crystals with direct gaps over 1.2 eV, it missed the refractive index measured below the gap by 3% on average, while Abbe numbers were about a quarter too high, and absorption near the edge was often only half the measured."}, "notes": ["The onsets share the error of HSE06's gap. In our tests on nine compounds of Pd, Pt or Ir without moments, none an oxide, fluoride or chloride, HSE06 missed the measured gap by 0.3 eV on average, either way.", "The remaining notes are on the crystal's structure and ground state.", "In an intermetallic compound, boride, carbide or silicide of a transition metal, the gap in r²SCAN can be too wide as well as too narrow."], "caution": "Some of these results are doubtful; see the notes after them.", "structure": {"cell": {"a": 6.301}, "sites": [["Li", "4a", 0, 0, 0], ["Zr", "4c", 0.25, 0.25, 0.25], ["Pd", "4b", 0.5, 0.5, 0.5], ["Ga", "4d", 0.75, 0.75, 0.75]], "relaxed_in": "r²SCAN", "starting_structure": "a calculated one from the Alexandria database"}, "values": {"refractive_index_at_long_wavelengths": 4.29, "electronic_permittivity": 18.4, "refractive_index_at_589_nm": 4.92, "abbe_number": null, "onset_of_direct_absorption_at_1_per_μm_eV": 1.63, "onset_above_band_gap_eV": 0.51, "onset_of_direct_absorption_at_10_per_μm_eV": 1.8, "direct_absorption_at_589_nm_per_μm": 65, "efficiency_of_an_ideal_solar_cell_0.5_μm_thick_by_direct_absorption_percent": 18.2}, "ground_state": {"method": "r²SCAN", "program": "dft", "energy_above_hull_meV_per_atom": 0, "magnetic_order": "none"}, "notes_on_the_results": {"notes": ["Every transition is moved up by 0.23 eV, which makes the least direct gap 1.63 eV, as in HSE06. The band gap in HSE06 is 1.11 eV, and without phonons nothing is absorbed between the two.", "The transition across r²SCAN's least direct gap, at X, is weak: its Kane energy 2|p|²/m is 0.89 eV, as a mean over polarisations. That is summed over the 2 transitions within about 0.03 eV of the lowest. The first transition at that point whose mean Kane energy is 1 eV or more lies 0.95 eV higher.", "Up to 9 eV, the mean ε₂, smoothed by 0.1 eV, has peaks of 32 at 2.0 eV, 29 at 3.0 eV and 21 at 5.1 eV.", "Light of 589 nm lies above the direct gap, so the index there is the real part of a complex one, which we haven't tested and which can change fast with the wavelength. The index doesn't rise from 656 nm to 486, where it is 7.05 and 4.16, so it has no Abbe number.", "Sunlight (AM1.5G) offers 43.9 mA/cm² above the band gap of 1.11 eV, of which a film 500 nm thick on a mirror, with no reflection at its front, absorbs 24.5 by direct transitions. With only the radiative loss of a perfect absorber with that gap, a film's efficiency would be 18.2%. With so indirect a gap a real film also absorbs with a phonon's help, as silicon does, and could be far more efficient."]}, "run_times": {"this_property": ["HSE06 single point with band energies (4 atoms, 6×6×6 k-mesh, bands at 4 k-points): 8 s on 16 vCPUs (AMD EPYC).", "r²SCAN single point with independent-particle optics (4 atoms, 7×7×7 k-mesh, 47 bands, k·p interpolation between the k-points): 30 s on 4 vCPUs (AMD EPYC).", "r²SCAN single point with independent-particle optics (4 atoms, 7×7×7 k-mesh, 1 k-point for the optics, 17 empty bands): 8 s on 4 vCPUs (Intel Xeon).", "Together these used 4.7 vCPU-minutes."]}}